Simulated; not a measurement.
{"formula": "C16H14CdN4O2Se2", "space_group": "P2_1/c", "property": "electric field gradients and quadrupole couplings", "method": {"name": "r²SCAN+rVV10", "program": "dft", "known_error": "In our tests on 74 crystals, 83 quadrupole couplings of various elements lay typically 10% from the measured ones, and within 25% four times in five, though small ones can be far off."}, "notes": ["The gradients are for atoms at rest. Vzz is the tensor's principal value of largest size. A coupling is the size of eQVzz/h, for the isotope's tabulated quadrupole moment Q (Stone, IAEA, INDC(NDS)-0833, 2021). A site's number counts its element's sites in the structure's order.", "Our tests had no ²H, and no ¹⁴N in a molecule. Where water or a CH₃, NH₃ or NH₄ group turns, a measured coupling is an average, and can be far smaller.", "The remaining notes are on the crystal's structure and ground state.", "The gap in r²SCAN+rVV10 is typically 20 to 30% too narrow, by our tests."], "caution": "Some of these results are doubtful; see the notes after them.", "values": {"sites": {"Cd": {"Vzz_1e21_V_per_m2": 4.15, "asymmetry": 0.86}, "C1": {"Vzz_1e21_V_per_m2": 3.34, "asymmetry": 0.11}, "C2": {"Vzz_1e21_V_per_m2": 3.56, "asymmetry": 0.78}, "C3": {"Vzz_1e21_V_per_m2": 4.53, "asymmetry": 0.08}, "C4": {"Vzz_1e21_V_per_m2": 3.2, "asymmetry": 0.69}, "C5": {"Vzz_1e21_V_per_m2": 0.66, "asymmetry": 0.9}, "C6": {"Vzz_1e21_V_per_m2": 2.54, "asymmetry": 0.3}, "C7": {"Vzz_1e21_V_per_m2": 4.99, "asymmetry": 0.14}, "C8": {"Vzz_1e21_V_per_m2": -3.35, "asymmetry": 0.04}, "O": {"Vzz_1e21_V_per_m2": -18.5, "asymmetry": 0.32, "isotope": "17O", "quadrupole_coupling_size_MHz": 11.4, "highest_NQR_line_MHz": 3.37}, "N1": {"Vzz_1e21_V_per_m2": -7.18, "asymmetry": 0.2, "Vzz_axis": "at 58° to its shortest bond (to C)", "isotope": "14N", "quadrupole_coupling_size_MHz": 3.55, "highest_NQR_line_MHz": 2.84}, "N2": {"Vzz_1e21_V_per_m2": -4.29, "asymmetry": 0.17, "Vzz_axis": "towards a neighbouring C", "isotope": "14N", "quadrupole_coupling_size_MHz": 2.12, "highest_NQR_line_MHz": 1.68}, "H1": {"Vzz_1e21_V_per_m2": 2.84, "asymmetry": 0.03, "isotope": "2H", "quadrupole_coupling_size_MHz": 0.196, "highest_NQR_line_MHz": 0.149}, "H2": {"Vzz_1e21_V_per_m2": 2.72, "asymmetry": 0.05, "isotope": "2H", "quadrupole_coupling_size_MHz": 0.188, "highest_NQR_line_MHz": 0.143}, "H3": {"Vzz_1e21_V_per_m2": 2.85, "asymmetry": 0.03, "isotope": "2H", "quadrupole_coupling_size_MHz": 0.197, "highest_NQR_line_MHz": 0.149}, "H4": {"Vzz_1e21_V_per_m2": 2.83, "asymmetry": 0.02, "isotope": "2H", "quadrupole_coupling_size_MHz": 0.195, "highest_NQR_line_MHz": 0.147}, "H5": {"Vzz_1e21_V_per_m2": 2.78, "asymmetry": 0.03, "isotope": "2H", "quadrupole_coupling_size_MHz": 0.192, "highest_NQR_line_MHz": 0.146}, "H6": {"Vzz_1e21_V_per_m2": 2.79, "asymmetry": 0.08, "isotope": "2H", "quadrupole_coupling_size_MHz": 0.193, "highest_NQR_line_MHz": 0.148}, "H7": {"Vzz_1e21_V_per_m2": 2.79, "asymmetry": 0.02, "isotope": "2H", "quadrupole_coupling_size_MHz": 0.193, "highest_NQR_line_MHz": 0.146}, "Se": {"Vzz_1e21_V_per_m2": 56.1, "asymmetry": 0.23}}}, "structure": {"cell": {"a": 5.914, "b": 17.997, "c": 8.48, "beta": 92.59}, "sites": [["Cd", "2a", 0, 0, 0], ["C", "4e", 0.0051, 0.227, 0.2475], ["C", "4e", 0.0365, 0.6638, 0.343], ["C", "4e", 0.1943, 0.2285, 0.3491], ["C", "4e", 0.2815, 0.1056, 0.2636], ["C", "4e", 0.3054, 0.6036, 0.0205], ["C", "4e", 0.3367, 0.1668, 0.3582], ["C", "4e", 0.4592, 0.6697, 0.032], ["C", "4e", 0.493, 0.0672, 0.8521], ["O", "4e", 0.4219, 0.7255, 0.9536], ["N", "4e", 0.0985, 0.1039, 0.1649], ["N", "4e", 0.3256, 0.5626, 0.5877], ["H", "4e", 0.1112, 0.7267, 0.7641], ["H", "4e", 0.1826, 0.6606, 0.4247], ["H", "4e", 0.1522, 0.6182, 0.9515], ["H", "4e", 0.2367, 0.2233, 0.921], ["H", "4e", 0.2617, 0.583, 0.1361], ["H", "4e", 0.3864, 0.0561, 0.2656], ["H", "4e", 0.3914, 0.558, 0.9624], ["Se", "4e", 0.2191, 0.073, 0.7553]], "relaxed_in": "r²SCAN+rVV10", "starting_structure": "a measured one from the Crystallography Open Database"}, "ground_state": {"method": "r²SCAN+rVV10", "program": "dft", "energy_above_hull_meV_per_atom": 259, "magnetic_order": "none"}, "notes_on_the_results": {"notes": ["By Löwdin's projections, N1's p orbital along the axis of Vzz holds 1.59 electrons, and the two across it 1.19 each on average; N2's p orbital along the axis of Vzz holds 1.47 electrons, and the two across it 1.23 each on average. These counts move charge from anions to cations, so they compare only between sites with like neighbours, and to about 0.03 electron. In our tests such counts followed large changes of a gradient, but not always those of about 10%.", "Where the asymmetry is near 1, Vzz's sign and axis say little.", "The remaining notes are on the crystal's structure and ground state.", "Its volume ends 7% smaller than in the measured structure from which it began. The calculation leaves out thermal and zero-point expansion."]}, "run_times": {"this_property": ["r²SCAN+rVV10 single point with electric field gradients (78 atoms, 56 k-points): 46 s on 16 vCPUs (AMD EPYC).", "r²SCAN+rVV10 single point (78 atoms, 56 k-points): 64 s on 16 vCPUs (AMD EPYC).", "Together these used 29 vCPU-minutes."]}}